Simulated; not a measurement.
{"material": "amorphous In₇₃W₁₇Al₁₀ oxide", "nominal_atomic_percent": {"Al": 3.63, "In": 26.5, "O": 63.7, "W": 6.17}, "how_its_cells_were_made": "The learned potential PET-MAD-S 1.6 cooled 6 melts of about 100 atoms (starting temperature 3000 to 3400 K) at 65 to 75 K/ps, with its pressure corrected to DFT's, to 45% of their starting temperature, and then to 300 K in a few ps. VASP, in r²SCAN+rVV10 without spin, then relaxed each glass's atoms and volume at 0 K. Springs kept the hot anions from pairing. So fast a quench leaves more disorder than a real glass has, and the composition may really crystallise or unmix.", "cells": 5, "density": {"method": "The volume that VASP's r²SCAN+rVV10 gave after the learned potential's quench.", "known_error": "It was 4% from the measured density (root mean square) in 45 oxide glasses and dense films.", "g_per_cm3": 6.62}, "thermal_conductivity": {"method": "Calculated by the harmonic theory of Allen and Feldman, in r²SCAN+rVV10 without spin, by our plane-wave PAW DFT code. That relaxed each cell's atoms again at its volume, to 0.003 eV/Å, and found its force constants by perturbation theory, at 500 eV and Γ. They were interpolated to 4×4×4 wavevectors, with the long-ranged forces of the Born charges. A mode's diffusivity sums its couplings to the others by the heat flux, and we gave that sum's delta function a Gaussian's standard deviation of 1 to 1.1 meV, which is four spacings of the lower half of the modes. The modes have Bose–Einstein statistics, and the structure is frozen at every temperature. Anharmonicity, the long free paths of sound waves, any electrons' heat and a film's interfaces are left out.", "known_error": "It usually reads low, and it failed its check on films. For about 55 bulk oxide glasses at room temperature, it gave a median 0.8 of the measured value, and 0.65 to 1.1 for eight in ten. About a quarter of those were measured as diffusivities, which we multiplied by our own heat capacities. For 19 oxide and nitride films the median was 0.8 too, but that range was 0.5 to 1.6, and it predicted the changes between one laboratory's films no better than assuming none. In–Zn and In–Ga–Zn oxides read 0.45 to 0.75, and no oxide of Hf or Zr could be checked. Other temperatures are nearly unchecked, and the cold values can be much lower still, as Si₃N₄'s was at 100 K.", "numerical_tests": "In tests on three to fourteen oxide cells each, other k-points, a higher cutoff or HSE06 moved the value at 300 K by under 2%. Twice the atoms moved Al₂O₃'s by 2%, and SiO₂'s by −1 ± 8%. VASP's force constants, with our own sum, agreed within 3% in two cells.", "at_300_k_w_per_m_k": 0.68, "its_standard_error_over_the_cells": 0.009, "by_cell_at_300_k_w_per_m_k": {"1": 0.674, "2": 0.711, "3": 0.657, "4": 0.668, "5": 0.689}, "thermal_diffusivity_at_300_k_mm2_per_s": 0.286, "by_temperature_w_per_m_k": {"100 K": 0.381, "150 K": 0.5, "200 K": 0.583, "250 K": 0.64, "300 K": 0.68, "400 K": 0.729, "500 K": 0.757, "600 K": 0.773}}, "minimum_thermal_conductivity": {"method": "Cahill and Pohl's formula, for comparison, with the speeds of sound from Voigt's averages of VASP's r²SCAN+rVV10 elastic constants. For those a learned potential proposed how the ions follow a strain.", "known_error": "For about 75 oxides and nitrides, the value at 300 K was a median 1.0 times the measured one, and 0.7 to 1.6 for eight in ten. Such cells' Young's moduli average about a fifth under the measured ones, so the speeds are probably a tenth low.", "longitudinal_and_transverse_speeds_km_per_s": [4.56, 2.34], "at_300_k_w_per_m_k": 0.84, "at_high_temperature_w_per_m_k": 0.92}, "thermodynamics": {"method": "Our harmonic sums over the same r²SCAN+rVV10 modes of our DFT code, at constant volume.", "known_error": "They weren't checked against measurements. They leave out anharmonicity, expansion, the glass transition and the configurational entropy.", "heat_capacity_j_per_g_k": {"100 K": 0.162, "150 K": 0.234, "200 K": 0.289, "250 K": 0.33, "300 K": 0.36, "400 K": 0.398, "500 K": 0.421, "600 K": 0.435}, "vibrational_entropy_at_300_k_j_per_k_and_mole_of_atoms": 21.4, "zero_point_energy_mev_per_atom": 66.5}, "vibrations": {"method": "Our sums over the same harmonic r²SCAN+rVV10 modes and Allen–Feldman diffusivities of our DFT code, with the cells pooled. A participation ratio is 1 where all atoms share a mode's energy equally.", "known_error": "They weren't checked against measurements. In four cells of various glasses, VASP's wavenumbers agreed within about 5 cm⁻¹ (root mean square). So small a cell describes the lowest band poorly, and overstates a localised mode's participation ratio.", "columns": ["per cent of the modes", "their mean diffusivity in mm²/s", "per cent of the conductivity at 300 K", "their mean participation ratio at Γ", "per cent of the infrared intensity at Γ, by the Born charges of every cell"], "by_wavenumber_per_cm": {"0 to 100": [11.9, 0.467, 25.2, 0.25, 1.2], "100 to 200": [20.4, 0.346, 31.0, 0.32, 6.1], "200 to 300": [14.8, 0.228, 13.8, 0.35, 12.0], "300 to 400": [14.3, 0.229, 11.9, 0.32, 17.6], "400 to 500": [12.4, 0.223, 8.8, 0.26, 17.9], "500 to 600": [10.0, 0.202, 5.4, 0.19, 14.1], "600 to 700": [6.3, 0.149, 2.1, 0.12, 9.1], "700 to 800": [4.6, 0.139, 1.1, 0.1, 11.5], "800 to 900": [3.6, 0.126, 0.6, 0.07, 7.9], "900 to 1000": [1.7, 0.039, 0.1, 0.04, 2.5], "1000 to 1100": [0.1, 0.003, 0.0, 0.02, 0.1]}}, "dielectric_response": {"method": "Perturbation theory in r²SCAN+rVV10 by our DFT code, on a shifted 2×2×2 mesh, with the ions' part from the harmonic modes at Γ. One soft mode can dominate that part in a cell, so these are medians over every cell.", "known_error": "These weren't themselves checked against measurements. In 356 oxide cells both constants were a median 2% above those of a method in VASP, whose static constant erred by about 25% against measured oxides. That one was 1.6 to 1.8 times too high for five of nine films with much La or Zr, and only 0.4 to 0.6 of the four highest measured constants, those of Nb₂O₅, SrTa₂O₆, LaLuO₃ and a bismuth borate.", "electronic_dielectric_constant": 4.21, "static_dielectric_constant": 14.9, "mean_born_charges_e": {"Al": 2.82, "In": 3.37, "O": -2.09, "W": 5.46}}, "notes_on_the_results": {"remarks": ["One melt gave no relaxation. The relaxation stalled."]}, "run_times": ["r²SCAN+rVV10 relaxation, perturbation theory with a field and Allen–Feldman sums in our DFT code, 5 runs (99 to 103 atoms): 455 to 720 s each on 16 vCPUs (AMD EPYC)."]}